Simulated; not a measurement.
{"formula": "NiCoGeO4", "space_group": "Imma", "property": "electric field gradients and quadrupole couplings", "method": {"name": "r²SCAN+U (U = 2.4 eV on Ni and 2.3 eV on Co)", "program": "our DFT code", "known_error": "In our tests on 74 crystals, none a known magnet or with a U, 83 quadrupole couplings lay typically 10% from the measured ones, but small ones can be far off, and in four salts with nearly degenerate d orbitals Fe's Mössbauer splittings were mostly 1.6 to 3 times too large."}, "notes": ["The gradients are for atoms at rest. Vzz is the tensor's principal value of largest size. A coupling is the size of eQVzz/h, for the isotope's tabulated quadrupole moment Q (Stone, IAEA, INDC(NDS)-0833, 2021). A site's number counts its element's sites in the structure's order.", "The gradient at Ni is less sure than the known error says. In our repeats of gradients over 0.3 × 10²¹ V/m² that passed our other checks, our DFT code's and VASP's sizes differed by over a quarter at 17 of 48 sites of Ni and 12 of 44 of Ir, against 4% of all others.", "The remaining notes are on the crystal's structure and ground state.", "In our tests on oxides, the gap in r²SCAN with a U missed measured ones by 0.5 eV on average, and was about as often too wide as too narrow.", "r²SCAN+U can choose the wrong magnetic order, or give one to a crystal that really has none."], "caution": "Some of these results are doubtful; see the notes after them.", "values": {"sites": {"Ni": {"Vzz_1e21_V_per_m2": -0.47, "asymmetry": 0.27, "isotope": "61Ni", "quadrupole_coupling_size_MHz": 1.83, "highest_NQR_line_MHz": 0.925}, "Co": {"Vzz_1e21_V_per_m2": 11.3, "asymmetry": 0.19, "Vzz_axis": "at 49° to its shortest bond (to O)", "isotope": "59Co", "quadrupole_coupling_size_MHz": 115, "highest_NQR_line_MHz": 24.5}, "Ge": {"Vzz_1e21_V_per_m2": -0.154, "asymmetry": 0.8, "isotope": "73Ge", "quadrupole_coupling_size_MHz": 0.729, "highest_NQR_line_MHz": 0.115}, "O1": {"Vzz_1e21_V_per_m2": 10.9, "asymmetry": 0.08, "isotope": "17O", "quadrupole_coupling_size_MHz": 6.74, "highest_NQR_line_MHz": 2.02}, "O2": {"Vzz_1e21_V_per_m2": 10.4, "asymmetry": 0.12, "isotope": "17O", "quadrupole_coupling_size_MHz": 6.46, "highest_NQR_line_MHz": 1.93}}}, "structure": {"cell": {"a": 5.845, "b": 5.883, "c": 8.277}, "sites": [["Ni", "4a", 0, 0, 0], ["Co", "4c", 0.25, 0.25, 0.25], ["Ge", "4e", 0, 0.25, 0.6263], ["O", "8h", 0, 0.0034, 0.7503], ["O", "8i", 0.2505, 0.25, 0.9978]], "relaxed_in": "r²SCAN+U (U = 2.4 eV on Ni and 2.3 eV on Co)", "starting_structure": "a calculated one from the Alexandria database"}, "ground_state": {"method": "r²SCAN+U", "program": "our DFT code", "energy_above_hull_meV_per_atom": 19, "magnetic_order": "antiferromagnetic"}, "notes_on_the_results": {"notes": ["By Löwdin's projections, Co's d orbitals hold 7.25 electrons, and dxy + dx²−y² − (dxz + dyz)/2 − dz² is +0.45, with z along the axis of Vzz. These counts move charge from anions to cations, so they compare only between sites with like neighbours, and to about 0.03 electron. A positive imbalance makes Vzz more positive, but uneven p orbitals, which aren't counted, often outweigh it.", "The gradients are those of the magnetic state, whose order, uneven filling of the orbitals or slight distortion can give a site a gradient or an asymmetry that the structure's symmetry forbids. Where it makes a site's atoms differ, the largest is given. Vzz runs from −0.47 to +0.14 at Ni and from +10.4 to +10.9 at O1. An NQR line leaves out the hyperfine field of that order, which would split it.", "Where the asymmetry is near 1, Vzz's sign and axis say little.", "The remaining notes are on the crystal's structure and ground state.", "The crystal lies 19 meV per atom above another structure of this formula, one built by analogy with a form of ZnNiGeO₄, in space group P4_122.", "The electrons with a U may settle in several states, and this is the lowest that a search found in this cell."]}, "run_times": {"this_property": ["Our DFT code, r²SCAN+U single point with electric field gradients (28 atoms, 150 k-points, spin-polarised): 1.9 min on 16 vCPUs (AMD EPYC).", "Our DFT code, r²SCAN+U single point (28 atoms, 150 k-points, spin-polarised): 2.2 min on 16 vCPUs (AMD EPYC).", "Together these used 66 vCPU-minutes."]}}